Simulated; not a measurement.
{"formula": "CaIrPd", "space_group": "Imma", "property": "orbital make-up of the electronic states", "method": {"name": "r²SCAN, with Löwdin's projections of the states", "program": "our DFT code", "known_error": "In our tests on 61 crystals, our DFT code and VASP agreed within 0.05 eV on a centre and 1 point on a share nine times in ten, but another choice of orbitals often changes a share by 10 to 60% of itself, and typically moves a centre by 0.1 eV, or by 0.3 for an early metal's d and 0.7 for a metal's p."}, "notes": ["Our DFT code projects the states on free atoms' orbitals, made orthogonal by Löwdin's method, and our own script averages over energy, so counts and shares are approximate.", "A shell's centre is the mean energy of the middle 80% of its filled states, over all its element's atoms, and its marks are the means around their 10% and 90% points. Its count includes its share of the bonds, so a formally empty shell has one too.", "Energies are from the Fermi level, and states are counted down to −12 eV. A shell may have gaps between its marks, so its centre is a mean and needn't be a level. Weight in a distant band can pull a mark far out, and the centre too.", "Densities of states are of both spins, and are converged to about 5%, except beside narrow peaks and in dips. Those at the Fermi level are averaged over about 0.1 eV, so beside a steep edge they take in its tail.", "The rest of the states lies in shells that aren't named, such as most elements' outer s, or in no orbital, as between the atoms. Most metals' empty p shells aren't projected on, so their neighbours' counts and shares take in part of that weight.", "The empty d shell of Ca is projected on for the shares, and not for the counts.", "The d shell of Ca is wide enough to take in part of the neighbours' states, so its weight at the Fermi level can be too high.", "These states are calculated without spin–orbit coupling, which would split Ir 5d."], "values": {"filled_shells": {"Ir 5d": {"electrons_per_atom": 8.2, "centre_eV": -2.68, "lower_mark_eV": -4.8, "upper_mark_eV": -0.7}, "Pd 4d": {"electrons_per_atom": 9.4, "centre_eV": -3.2, "lower_mark_eV": -4.8, "upper_mark_eV": -1.4}}, "states_at_the_fermi_level_per_eV_per_atom": 0.48, "mean_states_per_eV_per_atom_in_ranges_from_the_fermi_level": {"−1.5 to 0 eV": 0.85, "−0.3 to 0 eV": 0.52, "0 to 0.3 eV": 0.56, "0 to 1.5 eV": 0.51}, "shares_at_the_fermi_level_percent": {"Ir 5d": 54, "Pd 4d": 26, "Ca 3d": 7, "the rest": 12}, "states_at_the_fermi_level_per_eV_per_atom_of_its_element": {"Ca 3d": 0.1, "Ir 5d": 0.79, "Pd 4d": 0.38}}, "structure": {"cell": {"a": 5.135, "b": 5.422, "c": 7.847}, "sites": [["Ca", "4e", 0, 0.25, 0.6197], ["Ir", "4c", 0.25, 0.25, 0.25], ["Pd", "4a", 0, 0, 0]], "relaxed_in": "r²SCAN", "starting_structure": "a calculated one from the Alexandria database"}, "ground_state": {"method": "r²SCAN", "program": "our DFT code", "energy_above_hull_meV_per_atom": 48, "magnetic_order": "none"}, "notes_on_the_results": {"notes": ["Within 1.5 eV of the Fermi level the density of states, per eV and atom and averaged over about 0.1 eV, is highest (1.35) at −1.05 eV. Within 1.5 eV of the Fermi level it is lowest (0.35) at +1.15 eV."]}, "run_times": {"this_property": ["Our DFT code, r²SCAN single point with density of states, 2 runs (6 atoms, 10×10×10 k-mesh, 18×18×18 k-mesh for the density of states): 38 to 52 s each on 16 vCPUs (Intel Xeon).", "Of these, the runs added for the analysis of the shells (methods run: r²SCAN) used 14 vCPU-minutes.", "Of these, the runs added for the analysis of the Fermi level (methods run: r²SCAN) used 10 vCPU-minutes.", "A calculation may also rest on runs that weren't added for it."]}}